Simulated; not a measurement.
{"material": "amorphous Ta₀.₇P₀.₃O₂.₅ on InGaSb₂", "family": "amorphous insulators on silicon, germanium and other cubic channels", "design": {"channel": "InGaSb2", "host": "Ta", "guest": "P", "share": 0.3, "nitrogen": 0}, "what": "one periodic stack of amorphous Ta₀.₇P₀.₃O₂.₅ and InGaSb₂(001), with two interfaces", "formula": "Ga24In24Ta32O127P14Sb40", "method": "A stack is periodic, with two abrupt interfaces on InGaSb₂(001), and has no native oxide, interlayer, hydrogen or fixed charge. Both of the channel's faces end in Ga and In. The insulator has just enough extra anions to take the electrons of the faces' cut bonds. The channel is an unstrained, ordered cell of eight atoms, and not a random alloy. The insulator was melted and quenched between the faces by the learned potential PET-MAD, with every mass set to 25 u, under restraints that keep the channel whole, its back bonds free of anions, the anions apart and the film unpolarised. Then r²SCAN relaxed it for up to about eight steps at one k-point, with the channel's inner planes held, and lined up the two sides by the potentials at their atoms. The insulator's edges are medians over 6 cells of the glass alone, which PET-MAD quenched and r²SCAN relaxed. They are from PBE0 with 1/ε∞ of exact exchange, in one snapshot of PET-MAD's zero-point and 300 K vibrations. The channel's edges are HSE06's at r²SCAN's lattice, with the valence edge raised as spin–orbit coupling raises r²SCAN's. The code is our DFT code, but for the channel's lattice and spin–orbit shift and the glass's ε∞, which are VASP's.", "check_against_measurements": {"summary": "This method failed its check, against internal photoemission from one group on 12 channels and photoemission from seven groups on silicon. Between channels, a change in the insulator's conduction edge over the channel's valence edge was 0.68 eV off (root mean square), where 0.5 was allowed and predicting no change gives 0.70. A change of insulator was 0.69 eV off for electrons, against 0.64, and 0.87 for holes, against 0.92. Without silica, both were about twice as far off as predicting no change. Against internal photoemission, the conduction edges of insulators other than silica lay 0.5 eV too low on silicon, on average, and 0.5 eV too high on germanium. Barriers for holes were 0.7 eV too high on average, and Al₂O₃'s and HfO₂'s on silicon 0.9 to 2.3 eV too high. Nine of the alloy channels weren't compared, SiGe among them. The channel's gap, which the barrier for electrons subtracts, is unchecked, as are the density, the permittivity and the bonds.", "properties": {}}, "caveats": ["The potential feels no long-range field, and it sets where the ions near the interface end up, and so the interface's dipole. Melting eight pairs again in r²SCAN moved their mean barriers by up to 0.7 eV, and the standard errors leave that out.", "A stack has a gap if r²SCAN gives it over 0.3 eV at its one k-point. The others are averaged in, and the mean is unsound if they are the majority.", "By our own rule, a cell is partly crystallised if its cations' strongest Bragg peak is over half a perfect crystal's. Glassy ones have 0.15 to 0.4 of it, and some lie between.", "The hybrid's gaps of these glasses can miss those of real films by about 2 eV either way. Silica's is 9.9 eV against a measured 8.9 (Afanas'ev and Stesmans, 2000)."], "caution": "Some of these results are doubtful; see the notes after them.", "this_stack": {"electron_barrier_ev": 1.589, "hole_barrier_ev": 4.37, "r2scan_gap_at_one_k_point_ev": 1.094}, "mean_of_all_stacks": {"electron_barrier_ev": 1.949, "hole_barrier_ev": 4.01, "percent_with_a_gap": 90.0}, "partly_crystallised": false, "strongest_bragg_peak_of_the_cations": 0.193, "mean_atom_of_the_channel_faces": {"bonds_to_insulator_anions": 2.188, "bonds_to_insulator_cations": 0.188, "bonds_along_the_face": 0.0, "share_with_under_four_bonds": 0.0}, "largest_force_left_ev_angstrom": 0.044, "quench_ps": 14.1, "structure_from_learned_potential": {"lattice_angstrom": [[12.697, 0.0, 0.0], [0.0, 12.697, 0.0], [0.0, 0.0, 34.707]], "sites_fractional": [["Ga", 0.9682, 0.9311, 0.4604], ["In", 0.2787, 0.2826, 0.4557], ["Ga", 0.9591, 0.4486, 0.4518], ["In", 0.2215, 0.7169, 0.453], ["Ga", 0.5042, 0.0168, 0.4614], ["In", 0.7687, 0.251, 0.4581], ["Ga", 0.4908, 0.4854, 0.4534], ["In", 0.7559, 0.7754, 0.457], ["Sb", 0.1133, 0.3663, 0.4089], ["Sb", 0.3892, 0.1325, 0.4125], ["Sb", 0.1138, 0.8704, 0.409], ["Sb", 0.3827, 0.6209, 0.4106], ["Sb", 0.6182, 0.3659, 0.4121], ["Sb", 0.8907, 0.1114, 0.4143], ["Sb", 0.6075, 0.8831, 0.4123], ["Sb", 0.8831, 0.6257, 0.4161], ["Ga", 0.9906, 0.239, 0.366], ["In", 0.252, 0.0026, 0.3672], ["Ga", 0.9954, 0.7454, 0.3661], ["In", 0.2464, 0.4976, 0.3653], ["Ga", 0.502, 0.2523, 0.3651], ["In", 0.7494, 0.0029, 0.3678], ["Ga", 0.4989, 0.7536, 0.3665], ["In", 0.7498, 0.5011, 0.3688], ["Sb", 0.1164, 0.125, 0.3201], ["Sb", 0.3836, 0.375, 0.3201], ["Sb", 0.1164, 0.625, 0.3201], ["Sb", 0.3836, 0.875, 0.3201], ["Sb", 0.6164, 0.125, 0.3201], ["Sb", 0.8836, 0.375, 0.3201], ["Sb", 0.6164, 0.625, 0.3201], ["Sb", 0.8836, 0.875, 0.3201], ["Ga", 0.0, 0.0, 0.2744], ["In", 0.25, 0.25, 0.2744], ["Ga", 0.0, 0.5, 0.2744], ["In", 0.25, 0.75, 0.2744], ["Ga", 0.5, 0.0, 0.2744], ["In", 0.75, 0.25, 0.2744], ["Ga", 0.5, 0.5, 0.2744], ["In", 0.75, 0.75, 0.2744], ["Sb", 0.1164, 0.375, 0.2287], ["Sb", 0.3836, 0.125, 0.2287], ["Sb", 0.1164, 0.875, 0.2287], ["Sb", 0.3836, 0.625, 0.2287], ["Sb", 0.6164, 0.375, 0.2287], ["Sb", 0.8836, 0.125, 0.2287], ["Sb", 0.6164, 0.875, 0.2287], ["Sb", 0.8836, 0.625, 0.2287], ["Ga", 0.0, 0.25, 0.1829], ["In", 0.25, 0.0, 0.1829], ["Ga", 0.0, 0.75, 0.1829], ["In", 0.25, 0.5, 0.1829], ["Ga", 0.5, 0.25, 0.1829], ["In", 0.75, 0.0, 0.1829], ["Ga", 0.5, 0.75, 0.1829], ["In", 0.75, 0.5, 0.1829], ["Sb", 0.1164, 0.125, 0.1372], ["Sb", 0.3836, 0.375, 0.1372], ["Sb", 0.1164, 0.625, 0.1372], ["Sb", 0.3836, 0.875, 0.1372], ["Sb", 0.6164, 0.125, 0.1372], ["Sb", 0.8836, 0.375, 0.1372], ["Sb", 0.6164, 0.625, 0.1372], ["Sb", 0.8836, 0.875, 0.1372], ["Ga", 0.0008, 0.0016, 0.0921], ["In", 0.2583, 0.2455, 0.0913], ["Ga", 0.0035, 0.4949, 0.0919], ["In", 0.2567, 0.7472, 0.0879], ["Ga", 0.4911, 0.0058, 0.0932], ["In", 0.7497, 0.2514, 0.0897], ["Ga", 0.5015, 0.4986, 0.0929], ["In", 0.7507, 0.7482, 0.0928], ["Sb", 0.1448, 0.3953, 0.0498], ["Sb", 0.3935, 0.1306, 0.0432], ["Sb", 0.123, 0.8919, 0.0443], ["Sb", 0.4086, 0.6293, 0.0446], ["Sb", 0.6299, 0.3968, 0.0464], ["Sb", 0.9016, 0.1372, 0.0458], ["Sb", 0.6217, 0.8891, 0.0534], ["Sb", 0.8831, 0.6225, 0.048], ["Ga", 0.0412, 0.2647, 0.0059], ["In", 0.2191, 0.0581, 0.9979], ["Ga", 0.9752, 0.78, 0.0103], ["In", 0.2703, 0.5206, 0.9944], ["Ga", 0.4929, 0.2949, 0.0035], ["In", 0.7787, 0.9864, 0.0095], ["Ga", 0.5525, 0.7553, 0.0017], ["In", 0.7264, 0.558, 0.9937], ["O", 0.5441, 0.362, 0.8308], ["O", 0.8337, 0.396, 0.4619], ["Ta", 0.7708, 0.2612, 0.6355], ["P", 0.9782, 0.6592, 0.9359], ["O", 0.424, 0.3941, 0.756], ["O", 0.1385, 0.8252, 0.764], ["O", 0.7155, 0.124, 0.7622], ["Ta", 0.9076, 0.4069, 0.9367], ["O", 0.8595, 0.1274, 0.6416], ["O", 0.0925, 0.9805, 0.7137], ["O", 0.8845, 0.0465, 0.5629], ["O", 0.5494, 0.0783, 0.5072], ["Ta", 0.0105, 0.0067, 0.549], ["Ta", 0.3107, 0.3369, 0.9378], ["O", 0.4451, 0.7255, 0.5099], ["O", 0.0627, 0.1732, 0.8558], ["O", 0.6948, 0.2205, 0.594], ["O", 0.8872, 0.6733, 0.7774], ["P", 0.5257, 0.4387, 0.7391], ["P", 0.8379, 0.3391, 0.8447], ["O", 0.3883, 0.4748, 0.9428], ["O", 0.812, 0.2277, 0.8473], ["O", 0.8676, 0.8553, 0.9887], ["O", 0.6161, 0.4904, 0.8826], ["O", 0.7774, 0.4501, 0.952], ["O", 0.5793, 0.8779, 0.6285], ["O", 0.0652, 0.7142, 0.8137], ["Ta", 0.6288, 0.4979, 0.828], ["O", 0.577, 0.0667, 0.8093], ["O", 0.5584, 0.5711, 0.4903], ["O", 0.7026, 0.2288, 0.5135], ["O", 0.0333, 0.4262, 0.4978], ["O", 0.1505, 0.3418, 0.8131], ["Ta", 0.0369, 0.4006, 0.631], ["O", 0.2436, 0.698, 0.635], ["P", 0.8378, 0.6653, 0.8188], ["O", 0.5531, 0.3301, 0.9543], ["Ta", 0.5446, 0.043, 0.8653], ["O", 0.4527, 0.8494, 0.5673], ["O", 0.2042, 0.8116, 0.6913], ["Ta", 0.0981, 0.5109, 0.532], ["O", 0.3046, 0.826, 0.8991], ["O", 0.3984, 0.4017, 0.4811], ["O", 0.037, 0.8603, 0.5597], ["O", 0.9864, 0.5368, 0.9384], ["O", 0.2982, 0.9554, 0.7975], ["O", 0.2127, 0.4245, 0.7437], ["O", 0.0671, 0.4519, 0.8676], ["O", 0.502, 0.5199, 0.7051], ["O", 0.2251, 0.7977, 0.512], ["O", 0.5926, 0.0508, 0.659], ["O", 0.3922, 0.763, 0.672], ["Ta", 0.3116, 0.9021, 0.8485], ["O", 0.5776, 0.5506, 0.9654], ["Ta", 0.0851, 0.1906, 0.9105], ["O", 0.1162, 0.1745, 0.9715], ["O", 0.4188, 0.63, 0.8932], ["O", 0.2875, 0.2509, 0.5149], ["O", 0.62, 0.9711, 0.7463], ["O", 0.5504, 0.5329, 0.6195], ["O", 0.7788, 0.012, 0.6931], ["O", 0.695, 0.9405, 0.9605], ["Ta", 0.3551, 0.8604, 0.5243], ["O", 0.0563, 0.7555, 0.6367], ["O", 0.3962, 0.9316, 0.4819], ["O", 0.2182, 0.6143, 0.8619], ["O", 0.8289, 0.9154, 0.4655], ["O", 0.6883, 0.386, 0.6462], ["P", 0.4913, 0.5822, 0.5847], ["O", 0.2886, 0.9672, 0.5546], ["Ta", 0.652, 0.1003, 0.7114], ["O", 0.3175, 0.0431, 0.8808], ["O", 0.9223, 0.9756, 0.8455], ["O", 0.0492, 0.4509, 0.5809], ["O", 0.9503, 0.3525, 0.82], ["Ta", 0.5528, 0.4275, 0.6616], ["Ta", 0.5339, 0.4576, 0.9293], ["O", 0.2947, 0.1493, 0.6191], ["O", 0.3435, 0.7591, 0.8262], ["O", 0.5046, 0.5866, 0.8259], ["P", 0.4619, 0.3009, 0.8533], ["O", 0.0346, 0.689, 0.8981], ["O", 0.4616, 0.7806, 0.9619], ["O", 0.3158, 0.5002, 0.8112], ["O", 0.902, 0.3385, 0.6284], ["Ta", 0.3645, 0.6215, 0.8414], ["Ta", 0.1681, 0.5009, 0.702], ["O", 0.0458, 0.426, 0.6865], ["O", 0.1427, 0.6609, 0.5782], ["O", 0.0392, 0.7082, 0.9691], ["O", 0.1442, 0.9589, 0.637], ["Ta", 0.0677, 0.7422, 0.5262], ["O", 0.4832, 0.037, 0.9179], ["O", 0.9285, 0.9432, 0.6531], ["P", 0.3637, 0.0651, 0.9216], ["Ta", 0.0572, 0.0235, 0.8513], ["O", 0.6458, 0.7465, 0.5044], ["O", 0.9463, 0.3577, 0.9856], ["O", 0.0842, 0.608, 0.7317], ["O", 0.1169, 0.085, 0.576], ["O", 0.1005, 0.5638, 0.6416], ["O", 0.2558, 0.4289, 0.6654], ["O", 0.6827, 0.7219, 0.9785], ["O", 0.2936, 0.0243, 0.7267], ["P", 0.6257, 0.9917, 0.6228], ["O", 0.8306, 0.7791, 0.8333], ["O", 0.7487, 0.9698, 0.624], ["O", 0.2601, 0.6599, 0.96], ["Ta", 0.0733, 0.6129, 0.8512], ["O", 0.5744, 0.6407, 0.5579], ["P", 0.279, 0.7266, 0.6778], ["O", 0.5989, 0.4818, 0.7695], ["O", 0.2717, 0.6253, 0.7007], ["O", 0.74, 0.9559, 0.8059], ["O", 0.1982, 0.4149, 0.9551], ["Ta", 0.3592, 0.3626, 0.5352], ["O", 0.0778, 0.0403, 0.9072], ["O", 0.3601, 0.1805, 0.9337], ["O", 0.0044, 0.7949, 0.4838], ["O", 0.9652, 0.2661, 0.9213], ["O", 0.4678, 0.9256, 0.8515], ["Ta", 0.0624, 0.8852, 0.6751], ["O", 0.0265, 0.0217, 0.4962], ["O", 0.7261, 0.618, 0.8176], ["Ta", 0.2905, 0.2999, 0.6377], ["Ta", 0.4419, 0.8225, 0.6195], ["O", 0.4352, 0.5027, 0.5608], ["Ta", 0.7897, 0.9041, 0.8624], ["O", 0.3208, 0.3421, 0.5888], ["P", 0.5549, 0.674, 0.5128], ["Ta", 0.1809, 0.9642, 0.7614], ["O", 0.3628, 0.2896, 0.8291], ["O", 0.2055, 0.273, 0.9032], ["O", 0.5061, 0.1935, 0.865], ["O", 0.1337, 0.2938, 0.6301], ["O", 0.4969, 0.2735, 0.546], ["P", 0.1269, 0.6692, 0.6211], ["O", 0.5933, 0.0417, 0.5855], ["O", 0.8582, 0.3996, 0.8826], ["O", 0.0628, 0.5139, 0.8033], ["P", 0.6657, 0.0241, 0.7832], ["O", 0.1472, 0.6242, 0.4965], ["O", 0.9861, 0.7979, 0.7141], ["O", 0.581, 0.3558, 0.7131], ["Ta", 0.2353, 0.0266, 0.6017], ["O", 0.0983, 0.0392, 0.7949], ["O", 0.6985, 0.8083, 0.8928], ["O", 0.1616, 0.9142, 0.8522], ["O", 0.349, 0.929, 0.6261], ["O", 0.5113, 0.1464, 0.7229], ["P", 0.8335, 0.0155, 0.6541], ["O", 0.7577, 0.41, 0.8228], ["O", 0.4278, 0.3613, 0.8901], ["O", 0.451, 0.3387, 0.6467], ["Ta", 0.2886, 0.3697, 0.788], ["Ta", 0.7619, 0.8217, 0.9427], ["O", 0.9073, 0.6011, 0.8454], ["O", 0.2979, 0.2232, 0.7663], ["Ta", 0.3622, 0.1513, 0.7274], ["O", 0.6813, 0.011, 0.8758], ["O", 0.4264, 0.6709, 0.6029], ["O", 0.7155, 0.2121, 0.6842], ["O", 0.3127, 0.2249, 0.6869], ["Ta", 0.3595, 0.7238, 0.9305], ["O", 0.2366, 0.4561, 0.534], ["O", 0.9843, 0.6251, 0.537], ["O", 0.8625, 0.902, 0.9094], ["O", 0.3524, 0.3178, 0.9906], ["Ta", 0.6021, 0.1728, 0.544], ["P", 0.0569, 0.4103, 0.8262], ["O", 0.8623, 0.6885, 0.9363], ["Ta", 0.0275, 0.7194, 0.7577], ["O", 0.3077, 0.998, 0.9517]]}, "structure_after_r2scan": {"lattice_angstrom": [[12.697, 0.0, 0.0], [0.0, 12.697, 0.0], [0.0, 0.0, 34.707]], "sites_fractional": [["Ga", 0.9707, 0.927, 0.4582], ["In", 0.2749, 0.2772, 0.4531], ["Ga", 0.9596, 0.4493, 0.4498], ["In", 0.223, 0.7088, 0.451], ["Ga", 0.5056, 0.0122, 0.4599], ["In", 0.7697, 0.2528, 0.4571], ["Ga", 0.491, 0.4814, 0.4515], ["In", 0.7575, 0.7726, 0.456], ["Sb", 0.1133, 0.3652, 0.4081], ["Sb", 0.3912, 0.1307, 0.4118], ["Sb", 0.1154, 0.8635, 0.4083], ["Sb", 0.3861, 0.6199, 0.4096], ["Sb", 0.618, 0.3617, 0.4113], ["Sb", 0.895, 0.1135, 0.4149], ["Sb", 0.6097, 0.8806, 0.4118], ["Sb", 0.8831, 0.6255, 0.4154], ["Ga", 0.9902, 0.2388, 0.3648], ["In", 0.2514, 0.0009, 0.3672], ["Ga", 0.994, 0.7433, 0.3648], ["In", 0.2468, 0.4975, 0.3648], ["Ga", 0.5017, 0.2512, 0.3638], ["In", 0.7519, 0.005, 0.3679], ["Ga", 0.5003, 0.7543, 0.3652], ["In", 0.7496, 0.5001, 0.3686], ["Sb", 0.1164, 0.125, 0.3201], ["Sb", 0.3836, 0.375, 0.3201], ["Sb", 0.1164, 0.625, 0.3201], ["Sb", 0.3836, 0.875, 0.3201], ["Sb", 0.6164, 0.125, 0.3201], ["Sb", 0.8836, 0.375, 0.3201], ["Sb", 0.6164, 0.625, 0.3201], ["Sb", 0.8836, 0.875, 0.3201], ["Ga", 0.0, 0.0, 0.2744], ["In", 0.25, 0.25, 0.2744], ["Ga", 0.0, 0.5, 0.2744], ["In", 0.25, 0.75, 0.2744], ["Ga", 0.5, 0.0, 0.2744], ["In", 0.75, 0.25, 0.2744], ["Ga", 0.5, 0.5, 0.2744], ["In", 0.75, 0.75, 0.2744], ["Sb", 0.1164, 0.375, 0.2287], ["Sb", 0.3836, 0.125, 0.2287], ["Sb", 0.1164, 0.875, 0.2287], ["Sb", 0.3836, 0.625, 0.2287], ["Sb", 0.6164, 0.375, 0.2287], ["Sb", 0.8836, 0.125, 0.2287], ["Sb", 0.6164, 0.875, 0.2287], ["Sb", 0.8836, 0.625, 0.2287], ["Ga", 0.0, 0.25, 0.1829], ["In", 0.25, 0.0, 0.1829], ["Ga", 0.0, 0.75, 0.1829], ["In", 0.25, 0.5, 0.1829], ["Ga", 0.5, 0.25, 0.1829], ["In", 0.75, 0.0, 0.1829], ["Ga", 0.5, 0.75, 0.1829], ["In", 0.75, 0.5, 0.1829], ["Sb", 0.1164, 0.125, 0.1372], ["Sb", 0.3836, 0.375, 0.1372], ["Sb", 0.1164, 0.625, 0.1372], ["Sb", 0.3836, 0.875, 0.1372], ["Sb", 0.6164, 0.125, 0.1372], ["Sb", 0.8836, 0.375, 0.1372], ["Sb", 0.6164, 0.625, 0.1372], ["Sb", 0.8836, 0.875, 0.1372], ["Ga", 0.0035, 0.9981, 0.0921], ["In", 0.2581, 0.2466, 0.0912], ["Ga", 0.0035, 0.4948, 0.0919], ["In", 0.2581, 0.7462, 0.0881], ["Ga", 0.494, 0.0029, 0.0931], ["In", 0.752, 0.2494, 0.0898], ["Ga", 0.5034, 0.4968, 0.093], ["In", 0.7515, 0.7467, 0.0928], ["Sb", 0.1384, 0.3894, 0.0477], ["Sb", 0.3905, 0.124, 0.0429], ["Sb", 0.1221, 0.8854, 0.043], ["Sb", 0.4064, 0.6232, 0.0435], ["Sb", 0.6271, 0.3902, 0.0458], ["Sb", 0.8994, 0.1289, 0.0451], ["Sb", 0.6188, 0.8829, 0.0516], ["Sb", 0.8808, 0.6173, 0.0472], ["Ga", 0.0369, 0.2509, 0.0052], ["In", 0.2192, 0.0477, 0.997], ["Ga", 0.9749, 0.7713, 0.0093], ["In", 0.267, 0.5111, 0.9941], ["Ga", 0.49, 0.2829, 0.0036], ["In", 0.7778, 0.9774, 0.0087], ["Ga", 0.5502, 0.7433, 0.0014], ["In", 0.7255, 0.5455, 0.9939], ["O", 0.5437, 0.3503, 0.8275], ["O", 0.8329, 0.3984, 0.4591], ["Ta", 0.7734, 0.2511, 0.6348], ["P", 0.9757, 0.6467, 0.9352], ["O", 0.4229, 0.3877, 0.7547], ["O", 0.1387, 0.8114, 0.7623], ["O", 0.7183, 0.1123, 0.7611], ["Ta", 0.9034, 0.3952, 0.9356], ["O", 0.8616, 0.1162, 0.64], ["O", 0.0934, 0.9673, 0.7123], ["O", 0.8846, 0.0341, 0.562], ["O", 0.5523, 0.0713, 0.5059], ["Ta", 0.0114, 0.9968, 0.5479], ["Ta", 0.3123, 0.3297, 0.9363], ["O", 0.449, 0.7172, 0.5075], ["O", 0.067, 0.1608, 0.8547], ["O", 0.6978, 0.2104, 0.5934], ["O", 0.8852, 0.6627, 0.7749], ["P", 0.5255, 0.4277, 0.737], ["P", 0.8374, 0.3284, 0.8427], ["O", 0.3942, 0.465, 0.9408], ["O", 0.8108, 0.2167, 0.8447], ["O", 0.8674, 0.847, 0.9871], ["O", 0.6166, 0.4784, 0.8798], ["O", 0.772, 0.4371, 0.95], ["O", 0.5823, 0.8666, 0.6262], ["O", 0.0621, 0.7025, 0.812], ["Ta", 0.6286, 0.4862, 0.8258], ["O", 0.58, 0.0541, 0.8079], ["O", 0.5628, 0.5624, 0.4888], ["O", 0.7036, 0.2241, 0.5124], ["O", 0.0325, 0.4179, 0.4959], ["O", 0.1494, 0.3292, 0.8107], ["Ta", 0.039, 0.3893, 0.6287], ["O", 0.2449, 0.6866, 0.633], ["P", 0.8369, 0.6535, 0.8165], ["O", 0.5544, 0.319, 0.9547], ["Ta", 0.5485, 0.033, 0.8643], ["O", 0.4519, 0.839, 0.5657], ["O", 0.206, 0.7988, 0.6895], ["Ta", 0.0987, 0.5016, 0.5297], ["O", 0.308, 0.8157, 0.8977], ["O", 0.3998, 0.3962, 0.4795], ["O", 0.0395, 0.8508, 0.5583], ["O", 0.9829, 0.5244, 0.9382], ["O", 0.301, 0.9426, 0.7961], ["O", 0.2132, 0.4131, 0.7425], ["O", 0.0677, 0.4413, 0.8653], ["O", 0.5046, 0.5095, 0.7032], ["O", 0.227, 0.7879, 0.5102], ["O", 0.5964, 0.0381, 0.6577], ["O", 0.3941, 0.7504, 0.6702], ["Ta", 0.3155, 0.8911, 0.8478], ["O", 0.5792, 0.5426, 0.9631], ["Ta", 0.0865, 0.1803, 0.9103], ["O", 0.1164, 0.1648, 0.9699], ["O", 0.4183, 0.6184, 0.8906], ["O", 0.2892, 0.2415, 0.512], ["O", 0.6251, 0.9587, 0.7452], ["O", 0.5516, 0.5235, 0.6175], ["O", 0.782, 0.0011, 0.6917], ["O", 0.6964, 0.9319, 0.9585], ["Ta", 0.3578, 0.8503, 0.5218], ["O", 0.0574, 0.7429, 0.6353], ["O", 0.3988, 0.9248, 0.4803], ["O", 0.2177, 0.6056, 0.8587], ["O", 0.8315, 0.9114, 0.4645], ["O", 0.6895, 0.3753, 0.6455], ["P", 0.4922, 0.5722, 0.5827], ["O", 0.2902, 0.9563, 0.553], ["Ta", 0.6548, 0.0881, 0.7103], ["O", 0.3204, 0.0324, 0.8799], ["O", 0.924, 0.9635, 0.8448], ["O", 0.0503, 0.44, 0.5787], ["O", 0.9504, 0.3411, 0.8182], ["Ta", 0.5533, 0.4167, 0.6594], ["Ta", 0.5391, 0.4447, 0.9285], ["O", 0.2986, 0.1388, 0.6159], ["O", 0.3467, 0.7497, 0.8242], ["O", 0.5044, 0.5747, 0.8226], ["P", 0.4634, 0.2898, 0.8513], ["O", 0.0315, 0.6734, 0.8968], ["O", 0.4656, 0.7677, 0.9592], ["O", 0.3159, 0.486, 0.8109], ["O", 0.9033, 0.3283, 0.6274], ["Ta", 0.3658, 0.6119, 0.8395], ["Ta", 0.1696, 0.488, 0.7004], ["O", 0.0491, 0.4131, 0.6844], ["O", 0.1428, 0.6498, 0.5765], ["O", 0.0371, 0.6979, 0.9676], ["O", 0.1459, 0.9464, 0.6353], ["Ta", 0.0682, 0.734, 0.5241], ["O", 0.4863, 0.0284, 0.9168], ["O", 0.9311, 0.9327, 0.6515], ["P", 0.3669, 0.0563, 0.9207], ["Ta", 0.0585, 0.0122, 0.8509], ["O", 0.6496, 0.7375, 0.5034], ["O", 0.9425, 0.3435, 0.9836], ["O", 0.0852, 0.5957, 0.7294], ["O", 0.1181, 0.0752, 0.5749], ["O", 0.1028, 0.5514, 0.6396], ["O", 0.2588, 0.4166, 0.6637], ["O", 0.6827, 0.7132, 0.9785], ["O", 0.2922, 0.0127, 0.7253], ["P", 0.629, 0.9802, 0.6213], ["O", 0.8312, 0.7662, 0.8318], ["O", 0.752, 0.9577, 0.6227], ["O", 0.2618, 0.6494, 0.9584], ["Ta", 0.0722, 0.6015, 0.8495], ["O", 0.5756, 0.6316, 0.5564], ["P", 0.2811, 0.7141, 0.6758], ["O", 0.6017, 0.4684, 0.7669], ["O", 0.2732, 0.6123, 0.6985], ["O", 0.7438, 0.944, 0.8047], ["O", 0.2005, 0.4109, 0.9515], ["Ta", 0.3609, 0.3529, 0.5323], ["O", 0.0766, 0.0287, 0.9065], ["O", 0.3625, 0.1722, 0.932], ["O", 0.0037, 0.7883, 0.4827], ["O", 0.9663, 0.2561, 0.9191], ["O", 0.4709, 0.9162, 0.8503], ["Ta", 0.0648, 0.8735, 0.6737], ["O", 0.0292, 0.0133, 0.4956], ["O", 0.7249, 0.6073, 0.8148], ["Ta", 0.2928, 0.2888, 0.635], ["Ta", 0.4442, 0.8114, 0.6178], ["O", 0.4364, 0.4929, 0.5588], ["Ta", 0.7913, 0.8904, 0.8621], ["O", 0.3204, 0.3336, 0.5863], ["P", 0.5586, 0.6651, 0.5112], ["Ta", 0.1831, 0.9504, 0.7608], ["O", 0.363, 0.2764, 0.8278], ["O", 0.2064, 0.2623, 0.9021], ["O", 0.5089, 0.1828, 0.8626], ["O", 0.1361, 0.2825, 0.6278], ["O", 0.4977, 0.2653, 0.5441], ["P", 0.1282, 0.6573, 0.6194], ["O", 0.5975, 0.0311, 0.5842], ["O", 0.857, 0.3882, 0.8806], ["O", 0.0632, 0.5023, 0.8009], ["P", 0.6693, 0.012, 0.7821], ["O", 0.1476, 0.6153, 0.4942], ["O", 0.9862, 0.7853, 0.7121], ["O", 0.5758, 0.3418, 0.7111], ["Ta", 0.2367, 0.0159, 0.5996], ["O", 0.0989, 0.0252, 0.7932], ["O", 0.6989, 0.797, 0.892], ["O", 0.1657, 0.9054, 0.8513], ["O", 0.3502, 0.9166, 0.6245], ["O", 0.5125, 0.1297, 0.721], ["P", 0.8361, 0.0046, 0.6527], ["O", 0.7587, 0.399, 0.8202], ["O", 0.4319, 0.3506, 0.888], ["O", 0.4531, 0.3277, 0.6431], ["Ta", 0.2893, 0.3578, 0.7868], ["Ta", 0.7603, 0.8101, 0.9427], ["O", 0.9059, 0.5867, 0.8424], ["O", 0.3024, 0.2133, 0.7639], ["Ta", 0.3634, 0.1381, 0.725], ["O", 0.685, 0.0005, 0.8747], ["O", 0.4254, 0.66, 0.6008], ["O", 0.7181, 0.2009, 0.6835], ["O", 0.3159, 0.211, 0.6839], ["Ta", 0.3615, 0.7116, 0.9291], ["O", 0.2365, 0.4454, 0.5311], ["O", 0.9856, 0.6166, 0.5348], ["O", 0.8645, 0.8874, 0.9084], ["O", 0.3508, 0.3121, 0.9889], ["Ta", 0.6046, 0.1656, 0.5425], ["P", 0.057, 0.3993, 0.8239], ["O", 0.86, 0.6762, 0.9354], ["Ta", 0.0267, 0.7063, 0.7555], ["O", 0.3113, 0.9898, 0.951]]}, "definitions": "The barrier for holes is the channel's valence edge less the insulator's, and that for electrons is the insulator's conduction edge less the channel's. By our own rule, the glass's valence edge passes over one filled level for every 20 anions, which in oxides usually puts it 0.2 to 0.7 eV under the highest, and with nitrogen can put it further. Its conduction edge passes over up to as many empty levels that are spread over fewer than ten atoms.", "notes_on_the_results": {"caveats": ["The channel has next to no gap in this calculation, and any that the real one has would lower the barrier for electrons."]}, "run_times": ["r²SCAN and HSE06 on the channel's crystal in our DFT code (8 atoms): 296 s on 16 vCPUs (Intel Xeon).", "melt, quench and vibrations of the glass with PET-MAD, 6 runs (105 atoms): 1,186 to 1,490 s each on 4 vCPUs (Intel Xeon).", "r²SCAN relaxation of the glass in our DFT code, 6 runs (105 atoms): 248 to 983 s each on 16 vCPUs (AMD EPYC, Intel Xeon).", "levels of the glass in our DFT code, once with HSE06 and twice with dielectric-dependent PBE0, 6 runs (105 atoms): 275 to 430 s each on 16 vCPUs (AMD EPYC, Intel Xeon).", "melt and quench of the insulator on the channel with PET-MAD, 10 runs (261 atoms): 1,205 to 3,281 s each on 16 vCPUs (AMD EPYC).", "r²SCAN relaxation of the stack in our DFT code, 10 runs (261 atoms): 444 to 1,252 s each on 16 vCPUs (AMD EPYC, Intel Xeon)."]}